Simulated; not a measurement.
{"formula": "HfCr2Al4", "space_group": "I4/mmm", "property": "plasma frequency and Fermi velocity", "method": {"name": "r²SCAN", "program": "The DFT code and BoltzTraP2 26.3.1", "known_error": "In our tests on 28 metals, its plasma frequencies missed the measured ones by 13% in the median and were mostly too high, most of all in the magnets Fe and FeSn, at 1.7 and 2.6 times the measured."}, "notes": ["BoltzTraP2 interpolated the bands from 245 irreducible k-points. The sums over the Fermi surface are at 300 K, without spin–orbit coupling. The plasma frequency is Drude's, unscreened. All electrons are taken to have one mean free path λ, which isn't calculated. Correlations that make electrons heavier are left out.", "These are the figures of the magnetic order that is given, and can change much with that order.", "The remaining notes are on the crystal's structure and ground state.", "r²SCAN puts the magnetic metals Cr, Fe and Co too low in energy beside many of their compounds, so one that has been made can seem unstable, most of all where that element is among its competing phases.", "r²SCAN can give a metal moments that are too large, or that the real one lacks, and can choose the wrong order."], "caution": "Some of these results are doubtful; see the notes after them.", "structure": {"cell": {"a": 6.573, "c": 5.075}, "sites": [["Hf", "2a", 0, 0, 0], ["Cr", "4d", 0, 0.5, 0.25], ["Al", "8h", 0.3047, 0.3047, 0]], "relaxed_in": "r²SCAN", "starting_structure": "a calculated one from the Alexandria database"}, "values": {"plasma_frequency_eV": 1.11, "rms_fermi_velocity_1e5_m_per_s": 2.13, "resistivity_times_mean_free_path_1e-16_ohm_m2": 89.8, "lowest_plasma_frequency_eV": 0.99, "highest_plasma_frequency_eV": 1.17, "resistivity_times_mean_free_path_along_best_axis_1e-16_ohm_m2": 86.4, "resistivity_times_mean_free_path_along_worst_axis_1e-16_ohm_m2": 97.5}, "ground_state": {"method": "r²SCAN", "program": "dft", "energy_above_hull_meV_per_atom": 81, "magnetic_order": "antiferromagnetic"}, "notes_on_the_results": {"notes": ["The plasma frequency is 1.17 eV in the ab plane and 0.99 along c, with a root mean square of 1.11. On their own k-mesh, these sums have 0.16 states per eV and atom at the Fermi level.", "The resistivity times λ is 86.4 × 10⁻¹⁶ Ω m² in the ab plane and 97.5 along c, with a harmonic mean of 89.8.", "In this method it has few carriers, whose number rests on a slight overlap of the bands, so these figures are only rough."]}, "run_times": {"this_property": ["r²SCAN single point with band energies, 5 runs (14 atoms, 384 k-points, spin-polarised): from 15 s (bands at 100 k-points) to 33 s (bands at 245 k-points) on 16 vCPUs, summing to 1.9 min.", "BoltzTraP2, band interpolation and Boltzmann transport, 3 runs (14 atoms): from 4 s (12 bands, 45 irreducible k-points) to 4 s (14 bands, 245 irreducible k-points) on 4 vCPUs (AMD EPYC), summing to 12 s.", "Together these used 32 vCPU-minutes."]}}